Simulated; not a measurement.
{"formula": "ZrTa5Ru6", "space_group": "P2/m", "property": "plasma frequency and Fermi velocity", "method": {"name": "r²SCAN", "program": "The DFT code and BoltzTraP2 26.3.1", "known_error": "In our tests on 28 metals, its plasma frequencies missed the measured ones by 13% in the median and were mostly too high, most of all in the magnets Fe and FeSn, at 1.7 and 2.6 times the measured."}, "notes": ["BoltzTraP2 interpolated the bands from 6256 irreducible k-points. The sums over the Fermi surface are at 300 K, without spin–orbit coupling. The plasma frequency is Drude's, unscreened. All electrons are taken to have one mean free path λ, which isn't calculated. Correlations that make electrons heavier are left out."], "structure": {"cell": {"a": 4.525, "b": 6.17, "c": 7.071, "beta": 104.13}, "sites": [["Zr", "1a", 0, 0, 0], ["Ta", "1b", 0, 0.5, 0], ["Ta", "2m", 0.3549, 0, 0.6542], ["Ta", "2n", 0.3551, 0.5, 0.6574], ["Ru", "2j", 0.5, 0.2555, 0], ["Ru", "4o", 0.1276, 0.2533, 0.3189]], "relaxed_in": "r²SCAN", "starting_structure": "a calculated one from the Alexandria database"}, "values": {"plasma_frequency_eV": 4.28, "rms_fermi_velocity_1e5_m_per_s": 4.23, "resistivity_times_mean_free_path_1e-16_ohm_m2": 12.5, "lowest_plasma_frequency_eV": 3.51, "highest_plasma_frequency_eV": 4.66, "resistivity_times_mean_free_path_along_best_axis_1e-16_ohm_m2": 10.3, "resistivity_times_mean_free_path_along_worst_axis_1e-16_ohm_m2": 17.8}, "ground_state": {"method": "r²SCAN", "program": "dft", "energy_above_hull_meV_per_atom": 58, "magnetic_order": "none"}, "notes_on_the_results": {"notes": ["The plasma frequency is 4.66 eV at 6° from a, 4.58 along b and 3.51 at 6° from the normal to the ab plane, with a root mean square of 4.28. On their own k-mesh, these sums have 0.63 states per eV and atom at the Fermi level.", "The resistivity times λ is 10.3 × 10⁻¹⁶ Ω m² at 4° from the normal to the bc plane, 11.5 along b and 17.8 at 4° from c, with a harmonic mean of 12.5."]}, "run_times": {"this_property": ["r²SCAN single point with band energies, 17 runs (12 atoms, 270 k-points): from 13 s (bands at 123 k-points) to 1.7 min (bands at 740 k-points) on 16 vCPUs (AMD EPYC), summing to 8.8 min.", "BoltzTraP2, band interpolation and Boltzmann transport, 4 runs (12 atoms): from 3 s (7 bands, 123 irreducible k-points) to 26 s (8 bands, 2,220 irreducible k-points) on 4 vCPUs (AMD EPYC), summing to 39 s.", "BoltzTraP2, band interpolation and Boltzmann transport (12 atoms, 8 bands, 6,256 irreducible k-points): 3.1 min on 32 vCPUs (AMD EPYC).", "Together these used 4.1 vCPU-hours."]}}